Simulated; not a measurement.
{"formula": "MgAu2Zn", "space_group": "P6_3/mmc", "property": "Bader charges", "method": {"name": "r²SCAN, with Bader's analysis of the density", "program": "our DFT code", "known_error": "In our tests on over 100 crystals, our DFT code's and VASP's mean charges of an element differed by 0.01 e in the median, and by about 0.3 e at most, in perchlorates, where our DFT code's match a calculation with all the electrons."}, "notes": ["A Bader charge is not an oxidation state: in a salt it's usually smaller, and in an alloy it also counts how the atoms share the space.", "Our own script averages the atoms' charges, and gives any maximum of the density on a bond between two like atoms of a non-metal or metalloid to those atoms.", "Electrons between the atoms, as in an electride, count as an atom's unless the density has a maximum there.", "The values leave out spin–orbit coupling."], "structure": {"cell": {"a": 4.378, "c": 8.602}, "sites": [["Mg", "2c", "1/3", "2/3", 0.25], ["Au", "4f", "1/3", "2/3", 0.5888], ["Zn", "2a", 0, 0, 0]], "relaxed_in": "r²SCAN", "starting_structure": "a calculated one from the Open Quantum Materials Database"}, "values": {"mean_charges_e": {"Mg": 1.63, "Au": -1.05, "Zn": 0.48}, "mean_basin_volumes_Å3": {"Mg": 6.2, "Au": 25.5, "Zn": 14.1}}, "ground_state": {"method": "r²SCAN", "program": "our DFT code", "energy_above_hull_meV_per_atom": 0, "magnetic_order": "none"}, "run_times": {"this_property": ["Our DFT code, r²SCAN single point with Bader charges (8 atoms, 726 k-points): 26 s on 4 vCPUs (Intel Xeon)."]}}